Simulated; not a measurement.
{"formula": "W2Ru5Ir", "space_group": "Amm2", "property": "plasma frequency and Fermi velocity", "method": {"name": "r²SCAN", "program": "The DFT code and BoltzTraP2 26.3.1", "known_error": "In our tests on 28 metals, its plasma frequencies missed the measured ones by 13% in the median and were mostly too high, most of all in the magnets Fe and FeSn, at 1.7 and 2.6 times the measured."}, "notes": ["BoltzTraP2 interpolated the bands from 2031 irreducible k-points. The sums over the Fermi surface are at 300 K, without spin–orbit coupling. The plasma frequency is Drude's, unscreened. All electrons are taken to have one mean free path λ, which isn't calculated. Correlations that make electrons heavier are left out."], "values": {"plasma_frequency_eV": 4.94, "rms_fermi_velocity_1e5_m_per_s": 4.31, "resistivity_times_mean_free_path_1e-16_ohm_m2": 9.64, "lowest_plasma_frequency_eV": 4.43, "highest_plasma_frequency_eV": 5.69, "resistivity_times_mean_free_path_along_best_axis_1e-16_ohm_m2": 6.89, "resistivity_times_mean_free_path_along_worst_axis_1e-16_ohm_m2": 12.4}, "structure": {"cell": {"a": 4.344, "b": 5.477, "c": 9.481}, "sites": [["W", "2a", 0, 0, 0], ["W", "2b", 0.5, 0, 0.3314], ["Ru", "2a", 0, 0, 0.4983], ["Ru", "4d", 0, 0.2487, 0.2473], ["Ru", "4e", 0.5, 0.2481, 0.0828], ["Ir", "2b", 0.5, 0, 0.8313]], "relaxed_in": "r²SCAN", "starting_structure": "a calculated one from the Open Quantum Materials Database"}, "ground_state": {"method": "r²SCAN", "program": "dft", "energy_above_hull_meV_per_atom": 0, "magnetic_order": "none"}, "notes_on_the_results": {"notes": ["The plasma frequency is 5.69 eV along a, 4.60 along b and 4.43 along c, with a root mean square of 4.94. On their own k-mesh, these sums have 0.71 states per eV and atom at the Fermi level.", "The resistivity times λ is 6.89 × 10⁻¹⁶ Ω m² along a, 11.7 along b and 12.4 along c, with a harmonic mean of 9.64."]}, "run_times": {"this_property": ["r²SCAN single point with band energies (8 atoms, 441 k-points, bands at 135 k-points): 29 s on 4 vCPUs (AMD EPYC).", "r²SCAN single point with band energies, 7 runs (8 atoms, 441 k-points): from 16 s (bands at 320 k-points) to 29 s (bands at 1,015 k-points) on 16 vCPUs (AMD EPYC), summing to 2.6 min.", "BoltzTraP2, band interpolation and Boltzmann transport, 4 runs (8 atoms): from 8 s (10 bands, 301 irreducible k-points) to 41 s (10 bands, 2,031 irreducible k-points) on 4 vCPUs (AMD EPYC), summing to 80 s.", "Together these used 49 vCPU-minutes."]}}